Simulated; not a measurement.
{"formula": "TlNbB2O6", "space_group": "Pna2_1", "property": "phonon spectrum", "method": {"name": "harmonic phonons by finite displacements in r²SCAN", "program": "The DFT code for the forces and phonopy 4.13 for the interpolation, with our own scripts for the force constants and sums", "known_error": "In our tests of r²SCAN on insulators without moments, the highest optical frequency at Γ, without any longitudinal shift, was typically 1.3% from the measured one (91 crystals) and the entropy at 298 K 1.2% (62), with nine in ten within about 6 and 4%, but one soft polar mode was 30% too low."}, "notes": ["The force constants are from frozen waves at 8 distinct wavevectors, on a superlattice that is at least 14 Å across.", "The LO–TO splitting is from Born charges and ε∞ found by perturbation theory with r²SCAN.", "The optical frequencies at Γ are without the shift of the longitudinal modes.", "The sums over the modes are given whether or not the crystal survives to each temperature, and leave out anharmonicity and thermal expansion.", "An instability between the calculated wavevectors could be missed, as could a weak one to a uniform strain.", "The Debye temperature is that of a Debye spectrum with the same mean frequency, and can lie far from the usual one, which rests on the sound waves.", "The dispersion's lines are in the reciprocal axes of the conventional cell, and run from Γ up to the wave that doubles the primitive cell. A point with * is interpolated, which is least sure for the lowest branches, and can make a real mode imaginary. At ζ = 0 the longitudinal modes have their shift for that direction. Only the lowest and the highest modes are listed, and … stands for the rest.", "Wavevectors q are in the reciprocal axes of the conventional cell.", "The vibrations are calculated without spin–orbit coupling, which can shift them with such heavy atoms.", "The remaining notes are on the crystal's structure and ground state.", "In a wide-gap oxide of Ti, V, Nb, Ta, Mo or W, the gap in r²SCAN is typically 0 to 15% below the measured edge of absorption, by our tests.", "With spin–orbit coupling a gap in r²SCAN is usually too narrow, so it needn't be nearer the real one than the gap without."], "caution": "Some of these results are doubtful; see the notes after them.", "structure": {"cell": {"a": 7.796, "b": 7.427, "c": 9.462}, "sites": [["Tl", "4a", -0.0071, 0.236, 0], ["Nb", "4a", 0.1622, 0.2613, 0.3869], ["B", "4a", 0.2128, 0.9212, 0.1742], ["B", "4a", 0.2361, 0.0925, 0.6769], ["O", "4a", 0.0633, 0.692, 0.8874], ["O", "4a", 0.1479, 0.0607, 0.2508], ["O", "4a", 0.1551, 0.0896, 0.5504], ["O", "4a", 0.2149, 0.7534, 0.2411], ["O", "4a", 0.2278, 0.4374, 0.2447], ["O", "4a", 0.2321, 0.4423, 0.5394]], "relaxed_in": "r²SCAN", "starting_structure": "a measured one from the Crystallography Open Database"}, "values": {"has_imaginary_modes": null, "highest_frequency_cm-1": 1510, "optical_frequencies_at_gamma_cm-1": [20, 22, 26, 28, 31, 34, 36, 39, 44, 48, 50, 50, 55, 59, 71, 80, 80, 86, 93, 97, 103, 110, 129, 134, 138, 159, 162, 167, 174, 179, 182, 184, 200, 201, 203, 223, 226, 233, 237, 240, 240, 248, 263, 274, 280, 281, 285, 296, 297, 309, 310, 310, 313, 321, 327, 335, 337, 338, 341, 351, 359, 359, 360, 383, 385, 517, 521, 532, 532, 545, 549, 561, 576, 627, 630, 637, 642, 654, 656, 673, 674, 677, 682, 692, 699, 709, 713, 714, 719, 725, 726, 892, 897, 906, 927, 932, 944, 1057, 1060, 1067, 1070, 1198, 1201, 1205, 1208, 1285, 1289, 1292, 1293, 1316, 1316, 1318, 1342, 1343, 1357, 1422, 1497], "highest_longitudinal_frequency_at_gamma_cm-1": 1510, "frequencies_at_zone_boundary_cm-1": {"q = (0, 0, 1/2)": [20, 20, 30, 30, 31, 31, 34, 34, 43, 43, 47, 47, 49, 49, 68, 68, 73, 73, 78, 78, 98, 98, 120, 120, 122, 122, 145, 145, 157, 157, 168, 168, 176, 176, 178, 178, 214, 214, 216, 216, 235, 235, 241, 241, 242, 242, 276, 276, 278, 278, 295, 295, 318, 318, 318, 318, 324, 324, 334, 334, 346, 346, 346, 346, 377, 377, 410, 410, 535, 535, 536, 536, 545, 545, 572, 572, 633, 633, 637, 637, 655, 655, 675, 675, 681, 681, 697, 697, 711, 711, 717, 717, 727, 727, 896, 896, 921, 921, 931, 931, 1062, 1062, 1065, 1065, 1199, 1199, 1206, 1206, 1290, 1290, 1292, 1292, 1317, 1317, 1349, 1349, 1385, 1385, 1480, 1480], "q = (0, 1/2, 1/2)": [21, 21, 31, 31, 34, 34, 37, 37, 48, 48, 50, 50, 57, 57, 73, 73, 88, 88, 94, 94, 101, 101, 109, 109, 143, 143, 160, 160, 169, 169, 174, 174, 179, 179, 190, 190, 197, 197, 220, 220, 234, 234, 248, 248, 251, 251, 281, 281, 288, 288, 291, 291, 302, 302, 317, 317, 326, 326, 332, 332, 343, 343, 348, 348, 353, 353, 384, 384, 512, 512, 523, 523, 562, 562, 570, 570, 633, 633, 652, 652, 662, 662, 675, 675, 682, 682, 695, 695, 710, 710, 714, 714, 723, 723, 894, 894, 911, 911, 919, 919, 1071, 1071, 1076, 1076, 1216, 1216, 1235, 1235, 1295, 1295, 1312, 1312, 1321, 1321, 1344, 1344, 1370, 1370, 1437, 1437], "q = (0, 1/2, 0)": [21, 21, 30, 30, 31, 31, 36, 36, 45, 45, 49, 49, 56, 56, 74, 74, 94, 94, 99, 99, 118, 118, 124, 124, 144, 144, 165, 165, 166, 166, 170, 170, 185, 185, 193, 193, 198, 198, 209, 209, 224, 224, 248, 248, 261, 261, 266, 266, 283, 283, 296, 296, 302, 302, 315, 315, 320, 320, 332, 332, 337, 337, 355, 355, 363, 363, 375, 375, 527, 527, 534, 534, 557, 557, 568, 568, 632, 632, 654, 654, 660, 660, 675, 675, 682, 682, 695, 695, 710, 710, 714, 714, 723, 723, 895, 895, 911, 911, 919, 919, 1072, 1072, 1074, 1074, 1216, 1216, 1245, 1245, 1295, 1295, 1296, 1296, 1318, 1318, 1347, 1347, 1377, 1377, 1440, 1440], "q = (1/2, 0, 0)": [25, 25, 26, 26, 29, 29, 35, 35, 38, 38, 40, 40, 48, 48, 54, 54, 67, 67, 89, 89, 98, 98, 113, 113, 136, 136, 138, 138, 154, 154, 159, 159, 176, 176, 190, 190, 204, 204, 224, 224, 237, 237, 250, 250, 269, 269, 280, 280, 288, 288, 295, 295, 306, 306, 318, 318, 324, 324, 329, 329, 338, 338, 348, 348, 355, 355, 380, 380, 519, 519, 532, 532, 546, 546, 564, 564, 629, 629, 640, 640, 665, 665, 666, 666, 698, 698, 704, 704, 717, 717, 720, 720, 826, 826, 876, 876, 917, 917, 933, 933, 1059, 1059, 1068, 1068, 1202, 1202, 1205, 1205, 1287, 1287, 1293, 1293, 1317, 1317, 1329, 1329, 1350, 1350, 1459, 1459], "q = (1/2, 0, 1/2)": [30, 30, 30, 30, 36, 36, 36, 36, 42, 42, 42, 42, 66, 66, 66, 66, 88, 88, 88, 88, 108, 108, 108, 108, 133, 133, 133, 133, 159, 159, 159, 159, 186, 186, 186, 186, 212, 212, 212, 212, 232, 232, 232, 232, 269, 269, 269, 269, 289, 289, 289, 289, 317, 317, 317, 317, 328, 328, 328, 328, 340, 340, 340, 340, 381, 381, 381, 381, 535, 535, 535, 535, 548, 548, 548, 548, 635, 635, 635, 635, 665, 665, 665, 665, 700, 700, 700, 700, 719, 719, 719, 719, 845, 845, 845, 845, 920, 920, 920, 920, 1064, 1064, 1064, 1064, 1203, 1203, 1203, 1203, 1291, 1291, 1291, 1291, 1329, 1329, 1329, 1329, 1414, 1414, 1414, 1414], "q = (1/2, 1/2, 1/2)": [30, 30, 32, 32, 36, 36, 40, 40, 43, 43, 43, 43, 74, 74, 76, 76, 96, 96, 96, 96, 113, 113, 126, 126, 144, 144, 146, 146, 162, 162, 164, 164, 175, 175, 189, 189, 212, 212, 218, 218, 237, 237, 240, 240, 273, 273, 275, 275, 286, 286, 288, 288, 309, 309, 318, 318, 318, 318, 335, 335, 336, 336, 342, 342, 349, 349, 376, 376, 512, 512, 521, 521, 559, 559, 564, 564, 640, 640, 644, 644, 667, 667, 669, 669, 697, 697, 699, 699, 715, 715, 719, 719, 831, 831, 832, 832, 913, 913, 916, 916, 1071, 1071, 1075, 1075, 1224, 1224, 1225, 1225, 1294, 1294, 1313, 1313, 1330, 1330, 1331, 1331, 1382, 1382, 1407, 1407], "q = (1/2, 1/2, 0)": [31, 31, 31, 31, 37, 37, 37, 37, 40, 40, 46, 46, 77, 77, 92, 92, 99, 99, 109, 109, 115, 115, 124, 124, 147, 147, 154, 154, 156, 156, 171, 171, 193, 193, 194, 194, 203, 203, 206, 206, 229, 229, 240, 240, 264, 264, 274, 274, 280, 280, 292, 292, 307, 307, 308, 308, 324, 324, 330, 330, 338, 338, 345, 345, 362, 362, 365, 365, 528, 528, 531, 531, 555, 555, 556, 556, 640, 640, 641, 641, 666, 666, 670, 670, 698, 698, 698, 698, 715, 715, 720, 720, 833, 833, 835, 835, 913, 913, 915, 915, 1073, 1073, 1073, 1073, 1226, 1226, 1231, 1231, 1295, 1295, 1297, 1297, 1325, 1325, 1332, 1332, 1398, 1398, 1401, 1401]}, "dispersion_cm-1": {"(ζ, 0, 0)": {"ζ = 0": [0, 0, 0, 20, 22, 28, 30, 31, 34, 37, 42, 44, 47, 50, 55, 57, 59, "…", 1343, 1343, 1357, 1422, 1510], "ζ = 1/4*": [16, 18, 22, 26, 28, 30, 31, 31, 34, 38, 43, 45, 45, 52, 53, 59, "…", 1339, 1345, 1355, 1432, 1493], "ζ = 1/2": [25, 25, 26, 26, 29, 29, 35, 35, 38, 38, 40, 40, 48, 48, 54, 54, 67, 67, 89, 89, 98, 98, 113, 113, 136, 136, 138, 138, 154, 154, "…", 1293, 1293, 1317, 1317, 1329, 1329, 1350, 1350, 1459, 1459]}, "(0, ζ, 0)": {"ζ = 0": [0, 0, 0, 20, 22, 26, 28, 31, 34, 36, 39, 44, 47, 50, 50, 56, 71, "…", 1342, 1357, 1407, 1422, 1497], "ζ = 1/4*": [16, 20, 25, 27, 30, 31, 33, 34, 40, 44, 47, 48, 52, 59, 72, "…", 1344, 1360, 1408, 1415, 1478], "ζ = 1/2": [21, 21, 30, 30, 31, 31, 36, 36, 45, 45, 49, 49, 56, 56, 74, 74, 94, 94, 99, 99, 118, 118, 124, 124, 144, 144, 165, 165, 166, 166, "…", 1296, 1296, 1318, 1318, 1347, 1347, 1377, 1377, 1440, 1440]}, "(0, 0, ζ)": {"ζ = 0": [0, 0, 0, 20, 22, 26, 28, 31, 34, 36, 39, 44, 47, 50, 55, 59, 63, "…", 1343, 1357, 1422, 1463, 1497], "ζ = 1/4*": [14, 21, 24, 27, 27, 30, 30, 31, 37, 39, 42, 47, 52, 53, 58, 58, "…", 1354, 1355, 1412, 1468, 1492], "ζ = 1/2": [20, 20, 30, 30, 31, 31, 34, 34, 43, 43, 47, 47, 49, 49, 68, 68, 73, 73, 78, 78, 98, 98, 120, 120, 122, 122, 145, 145, 157, 157, "…", 1292, 1292, 1317, 1317, 1349, 1349, 1385, 1385, 1480, 1480]}}, "density_of_states": {"bin_width_cm-1": 100, "percent_of_modes": [17, 14, 13, 13, 0, 7, 9, 6, 2, 3, 3, 0, 6, 6, 2, 0]}, "mean_frequency_cm-1": 503, "mean_frequency_by_element_cm-1": {"Tl": 38, "Nb": 267, "B": 899, "O": 488}, "debye_temperature_of_the_mean_frequency_K": 965, "widest_gap_cm-1": 121, "branch_groups": [{"branches": 68, "range_cm-1": [0, 418], "kinetic_energy_percent": {"O": 62, "Tl": 18, "Nb": 16}}, {"branches": 8, "range_cm-1": [512, 579], "kinetic_energy_percent": {"O": 77, "B": 16}}, {"branches": 20, "range_cm-1": [627, 897], "kinetic_energy_percent": {"O": 60, "B": 38}}, {"branches": 4, "range_cm-1": [906, 944], "kinetic_energy_percent": {"O": 81, "B": 18}}, {"branches": 4, "range_cm-1": [1057, 1077], "kinetic_energy_percent": {"O": 95}}, {"branches": 4, "range_cm-1": [1198, 1263], "kinetic_energy_percent": {"B": 60, "O": 40}}, {"branches": 12, "range_cm-1": [1285, 1510], "kinetic_energy_percent": {"B": 70, "O": 29}}], "zero_point_energy_meV_per_atom": 93.5, "vibrational_free_energy_meV_per_atom": {"50 K": 93, "100 K": 90, "200 K": 78, "298 K": 59, "600 K": -29, "1000 K": -196}, "vibrational_entropy_J_per_K_mol_atoms": {"50 K": 3.6, "100 K": 7.9, "200 K": 15.2, "298 K": 21.0, "600 K": 34.2, "1000 K": 45.6}, "isochoric_heat_capacity_J_per_K_mol_atoms": {"50 K": 4.5, "100 K": 8.2, "200 K": 13.1, "298 K": 16.2, "600 K": 21.1, "1000 K": 23.3}, "isochoric_specific_heat_at_298_K_J_per_g_K": 0.39, "mean_on_site_force_constant_N_per_m": {"Tl": 24, "Nb": 574, "B": 628, "O": 347}, "rms_displacement_along_one_axis_at_298_K_Å": null, "rms_displacement_along_one_axis_at_0_K_Å": null, "rms_displacement_by_axis_at_298_K_Å": null}, "ground_state": {"method": "r²SCAN", "program": "dft", "energy_above_hull_meV_per_atom": 0, "magnetic_order": "none"}, "notes_on_the_results": {"notes": ["The zone's boundary is listed only where a wave doubles the cell. The softest mode there has 97% of its kinetic energy on Tl, and moves the atoms mostly along a. Tl moves furthest.", "A mode at Γ or on the zone's boundary is too soft, beside the calculation's noise, to be sure of its frequency or that it's real, so the displacements are unsettled and may be far off, and the sums at 50 to 200 K are less sure than the rest.", "The remaining notes are on the crystal's structure and ground state.", "The ground state's band edges weren't searched for again with spin–orbit coupling, so its gap with that may be too wide."]}, "run_times": {"this_property": ["r²SCAN single point (40 atoms, 32 k-points): 60 s on 4 vCPUs (Intel Xeon).", "r²SCAN single point, 271 runs: from 9 s (40 atoms, 32 k-points) to 2.1 min (80 atoms, 16 k-points) on 16 vCPUs, summing to 2.6 h.", "r²SCAN DFPT permittivity and Born charges with their ground state (40 atoms, 3×3×3 k-mesh, further k-points of its own for the field's response): 6 s on one H100 GPU.", "phonopy, phonon spectrum and thermal properties from given force constants (40 atoms): 17 s on 4 vCPUs (Intel Xeon).", "phonopy, phonon density of states from given force constants (40 atoms): 3 s on 4 vCPUs (Intel Xeon).", "phonopy, phonon dispersion from given force constants (40 atoms): 2 s on 4 vCPUs (Intel Xeon).", "Together these used 42 vCPU-hours and 6 s of an H100."]}}